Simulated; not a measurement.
{"series": "Guests making the same hops into vacancies of amorphous TiN, in which only the guest changes", "guest": "Mo", "host": "amorphous TiN", "what": "One Mo atom on a site of Ti, hopping into a vacancy of that site's element beside it. A real glass needn't diffuse by vacancies, which can close up, above all when it's warm.", "method": "Plane-wave PAW DFT in our DFT code, in neutral cells at the host's own lattice, with a Gaussian smearing of 0.1 eV and no vibrational terms. r²SCAN relaxed the atoms to about 0.025 eV/Å, and ran climbing-image elastic bands to 0.06, at the one k-point (¼, ¼, ¼) and without the program's default test that a top has only one unstable direction. Its energies are single points with a search for lower electronic states, on a shifted 2×2×2 mesh, with a smooth cutoff centred on 510 eV, and are extrapolated to no smearing. PBEsol and RPBE have the same structures, scaled to the host's volume in that functional, with no relaxation or search of their own, so a very low barrier can come out negative. They start from r²SCAN's state, or for a foreign guest from V to Ni afresh, with a moment on it.", "search": "The learned potential PET-MAD-S 1.6 tried 16 random vacancies, each with up to three of its nearest like atoms. 15 stayed open at both ends of a hop with a barrier, and each took its easiest such hop. r²SCAN ran 8 of them for the host's own atom, and these are among those that it confirmed. So they aren't a fair sample of all its sites, and probably favour that atom over a guest. A guest starts from that atom's band. The potential also relaxed three bowed paths for it, and r²SCAN ran the lowest that went another way, if that was about as low. Other neighbours' hops, and the vacancy's way back round the guest, weren't tried.", "definitions": "The substitution energy is that of exchanging a host atom for the guest, with both elements as reservoirs. It and the binding count from any lower state to which the host relaxed once its atom was put back (host_settled_by_eV). A vacancy's formation energy is against its own element too. The binding is positive where the guest makes the vacancy cheaper to form. The barrier is the path's top over its start. The activation over the host's own atom is the guest's barrier, less that atom's on the same hop and less the binding. An element's reference is its crystal, relaxed in each functional: body-centred cubic Mo; hexagonal close-packed Ti. A rate is (kT/h) exp(−barrier/kT), with that prefactor assumed, for a guest that is already at the start. It ignores the hop back, and so is no rate of diffusion. Neighbours lie within 0.45 Å of the sum of the two covalent radii. Charges and volumes are Bader's, and are null where the program warned of unstable basins at or beside the guest, and for Be, whose charges proved erratic. Moments are Hirshfeld's, and in a host that is otherwise no magnet a small one on the cell alone may be an artefact. atoms_near lists those within 3.6 Å of the guest, by their x, y and z from it in Å. band is at the one k-point, and gives each image's distance of the guest from its start in Å, and its energy in eV. Of the other bands, an unfinished one was usually stopped as too high, so its top is no saddle, and one to no well ends under 0.05 eV below its top. band's_warnings are the program's own codes. estimated_change_at_a_relaxed_volume_eV comes from the pressures and the bulk modulus, and isn't included in any value.", "lab_check": "This sort of host hasn't been checked. In metallic glasses, changes between guests in the main method's mean activation over the host's own atom missed those in measured activation energies of diffusion by 105% of their size.", "known_errors": "Sites differ, and one guest's barriers in one host scatter by a median 60% of their mean. A missed path leaves a barrier too high. Twice as many bowed paths from another seed moved 48 barriers by a mean of 0.000 eV (0.0% of their mean size). Going from the one k-point to the mesh moved 1309 barriers of voids and vacancies by a mean of 0.05 eV (5% of their mean size), and a 3×3×3 mesh then moved 16 voids' barriers by a mean of 0.02 eV (1% of their mean size). VASP's r²SCAN, on the same structures, differed from 23 barriers by a mean of 0.005 eV (0.5% of their mean size). The test of a top's order left 13 voids' barriers unchanged, 12 of them in metallic glasses. Three more, in trial cells of nitrides, gave no comparison, as the repeat found a lower start. No larger cell was tried.", "the_host": {"cells": "2 periodic cells with no surface, chosen from four or five for a low energy and no strong Bragg peak, though so small a cell can be partly ordered or demixed. Learned potentials quenched them from the melt (PET-MAD-S 1.6 at about 700 and 2000 K/ps), with springs to keep hot anions from pairing. The learned PET-MAD-S 1.6 annealed each briefly and kept whichever of 340 or more local disturbances, swaps of unlike atoms among them, lowered it, and r²SCAN relaxed it to about zero stress. Such a glass can still settle further, and a deposited film can be more porous, less pure or crystalline.", "atoms_in_a_cell": {"N": 60, "Ti": 60}, "in_r²SCAN_without_spin": {"density_g_cm3": 4.77, "one_cell's_rough_bulk_modulus_GPa": 200, "states_at_the_Fermi_level_per_eV_and_atom": 0.4, "mean_Bader_charges_e": {"N": -1.73, "Ti": 1.73}}}, "over_the_hops": {"on_Ti_sites": {"substitution_energy_eV": {"count": 4, "mean": {"r²SCAN": 2.46, "PBEsol": 2.28, "RPBE": 2.23}, "r²SCAN's_range": [2.24, 2.76], "r²SCAN's_standard_error": 0.11, "methods'_agreement_beyond_0.05_eV": {"on_each_member's_sign": {"agree": 4, "disagree": 0}, "on_each_pair's_order": {"agree": 3, "disagree": 2, "too_close_to_tell": 1}}}, "binding_to_the_vacancy_eV": {"count": 3, "mean": {"r²SCAN": -0.06, "PBEsol": -0.05, "RPBE": -0.03}, "r²SCAN's_range": [-0.26, 0.06], "r²SCAN's_standard_error": 0.1, "methods'_agreement_beyond_0.05_eV": {"on_each_member's_sign": {"agree": 2, "disagree": 0, "too_close_to_tell": 1}, "on_each_pair's_order": {"agree": 2, "disagree": 0, "too_close_to_tell": 1}}}, "barrier_eV": {"count": 4, "mean": {"PBEsol": 1.97, "RPBE": 1.73}, "r²SCAN's_range": [1.25], "r²SCAN's_standard_error": 0.44, "methods'_agreement_beyond_0.05_eV": {"on_each_member's_sign": {"agree": 4, "disagree": 0}, "on_each_pair's_order": {"agree": 5, "disagree": 0, "too_close_to_tell": 1}}}, "activation_over_the_host's_own_atom_eV": {"count": 3, "mean": {"r²SCAN": 0.44, "PBEsol": 0.5, "RPBE": 0.48}, "r²SCAN's_range": [0.25, 0.65], "r²SCAN's_standard_error": 0.12, "methods'_agreement_beyond_0.05_eV": {"on_each_member's_sign": {"agree": 3, "disagree": 0}, "on_each_pair's_order": {"agree": 3, "disagree": 0}}}}}, "hops": [{"hop": 1, "cell": 1, "between_sites_of": "Ti", "barrier_eV": {"r²SCAN": 1.25, "PBEsol": 1.43, "RPBE": 1.15}, "end_over_start_eV": {"r²SCAN": 0.15, "PBEsol": 0.25, "RPBE": 0.17}, "substitution_energy_eV": {"r²SCAN": 2.76, "PBEsol": 2.52, "RPBE": 2.52}, "binding_to_the_vacancy_eV": {"r²SCAN": 0.06, "PBEsol": 0.07, "RPBE": 0.07}, "activation_over_the_host's_own_atom_eV": {"r²SCAN": 0.25, "PBEsol": 0.41, "RPBE": 0.28}, "barrier_of_the_host's_own_atom_eV": {"r²SCAN": 0.94, "PBEsol": 0.95, "RPBE": 0.81}, "barrier_in_VASP_on_the_same_structures_eV": {"r²SCAN": 1.25}, "log10_of_the_hop's_rate_per_s": {"100 °C": {"r²SCAN": -4.0, "PBEsol": -6.5, "RPBE": -2.7, "spread": 3.8}, "400 °C": {"r²SCAN": 3.8, "PBEsol": 2.4, "RPBE": 4.5, "spread": 2.1}}, "in_r²SCAN": {"with_no_vacancy": {"distance_from_the_site_Å": 0.2, "neighbours": {"N": {"count": 6, "shortest_Å": 2.04, "mean_Å": 2.18}, "Ti": {"count": 8, "shortest_Å": 2.55, "mean_Å": 2.99}}, "charge_e": 1.51, "volume_Å³": 12.8, "moment_μB": 0.0}, "at_the_start": {"neighbours": {"N": {"count": 5, "shortest_Å": 2.03, "mean_Å": 2.11}, "Ti": {"count": 7, "shortest_Å": 2.66, "mean_Å": 2.99}}, "charge_e": 1.51, "volume_Å³": 13.2, "moment_μB": 0.0}, "at_the_top": {"neighbours": {"N": {"count": 4, "shortest_Å": 1.97, "mean_Å": 2.12}, "Ti": {"count": 7, "shortest_Å": 2.71, "mean_Å": 3.03}}, "charge_e": 1.18, "volume_Å³": 16.0, "moment_μB": 0.6, "cell's_moment_μB": 0.8, "moment's_size_in_each_method_μB": {"r²SCAN": 0.6, "PBEsol": 0.0, "RPBE": 0.0}}, "moving_most_across_the_top": "the guest", "at_the_end": {"neighbours": {"N": {"count": 4, "shortest_Å": 2.06, "mean_Å": 2.16}, "Ti": {"count": 10, "shortest_Å": 2.61, "mean_Å": 3.04}}, "charge_e": 0.68, "volume_Å³": 16.5, "moment_μB": 0.0}, "jump_Å": 2.72, "neighbours_left_behind": 7, "other_atoms_that_moved_over_1_Å": [], "band": [[0.0, 0.0], [0.3, 0.5], [0.9, 1.24], [1.6, 0.28], [1.8, 0.01], [2.2, 0.26], [2.7, 0.16]], "band's_warnings": ["neb_end_point"], "moved_with_spin": false, "rise_in_the_cell's_pressure_from_start_to_top_GPa": 0.68, "estimated_change_at_a_relaxed_volume_eV": {"barrier": -0.01}}}, {"hop": 2, "cell": 1, "between_sites_of": "Ti", "doubts": ["Some of these results are doubtful; see the notes after them."], "barrier_eV": {"r²SCAN": 1.73, "PBEsol": 1.81, "RPBE": 1.58}, "end_over_start_eV": {"r²SCAN": -0.04, "PBEsol": -0.15, "RPBE": -0.19}, "substitution_energy_eV": {"r²SCAN": 2.24, "PBEsol": 2.22, "RPBE": 2.05}, "binding_to_the_vacancy_eV": {"r²SCAN": 0.03, "PBEsol": 0.04, "RPBE": 0.04}, "activation_over_the_host's_own_atom_eV": {"r²SCAN": 0.65, "PBEsol": 0.62, "RPBE": 0.73}, "barrier_of_the_host's_own_atom_eV": {"r²SCAN": 1.05, "PBEsol": 1.15, "RPBE": 0.8}, "vacancy's_formation_energy_with_no_guest_eV": {"r²SCAN": 2.95, "PBEsol": 3.41, "RPBE": 2.58}, "log10_of_the_hop's_rate_per_s": {"100 °C": {"r²SCAN": -10.5, "PBEsol": -11.5, "RPBE": -8.4, "spread": 3.1}, "400 °C": {"r²SCAN": 0.2, "PBEsol": -0.4, "RPBE": 1.3, "spread": 1.7}}, "in_r²SCAN": {"with_no_vacancy": {"distance_from_the_site_Å": 0.3, "neighbours": {"N": {"count": 3, "shortest_Å": 2.06, "mean_Å": 2.09}, "Ti": {"count": 11, "shortest_Å": 2.64, "mean_Å": 3.06}}, "charge_e": 0.59, "volume_Å³": 17.1, "moment_μB": 0.0}, "at_the_start": {"neighbours": {"N": {"count": 4, "shortest_Å": 2.03, "mean_Å": 2.2}, "Ti": {"count": 10, "shortest_Å": 2.66, "mean_Å": 3.08}}, "charge_e": 0.77, "volume_Å³": 17.2, "moment_μB": 0.0, "atoms_near": "N 1.00 1.55 -0.84; N 0.40 -1.49 1.42; N -0.51 -0.99 -1.78; N -2.28 -1.11 0.48; Ti -0.75 -2.55 -0.19; Ti 2.28 -1.36 0.56; N -1.96 1.91 0.79; Ti -1.47 -1.34 2.25; Ti 2.11 1.93 1.00; Ti -0.89 1.62 2.45; Ti 2.70 0.68 -1.43; Ti 0.07 0.47 -3.15; Ti 1.10 -2.11 -2.21; Ti 1.34 -0.47 3.03; Ti -3.23 0.57 1.00; N 3.58 0.18 0.28"}, "at_the_top": {"neighbours": {"N": {"count": 3, "shortest_Å": 1.9, "mean_Å": 2.02}, "Ti": {"count": 7, "shortest_Å": 2.79, "mean_Å": 3.16}}, "charge_e": 1.16, "volume_Å³": 18.4, "moment_μB": 1.2, "cell's_moment_μB": 0.9, "moment's_size_in_each_method_μB": {"r²SCAN": 1.2, "PBEsol": 0.6, "RPBE": 1.0}}, "moving_most_across_the_top": "the guest", "at_the_end": {"neighbours": {"N": {"count": 5, "shortest_Å": 2.05, "mean_Å": 2.18}, "Ti": {"count": 8, "shortest_Å": 2.64, "mean_Å": 2.99}}, "charge_e": 1.14, "volume_Å³": 15.3, "moment_μB": 0.0}, "jump_Å": 3.16, "neighbours_left_behind": 12, "other_atoms_that_moved_over_1_Å": [], "band": [[0.0, 0.0], [0.5, 0.55], [1.1, 0.85], [1.6, 1.17], [2.0], [2.5, 1.25], [3.0, 0.27], [3.2, 0.03]], "moved_with_spin": false, "rise_in_the_cell's_pressure_from_start_to_top_GPa": 0.69, "estimated_change_at_a_relaxed_volume_eV": {"barrier": -0.02}}, "notes_on_the_results": {"doubts": ["The single points' electronic states put r²SCAN's barrier about 0.1 eV lower than those in which the atoms were moved."]}}, {"hop": 3, "cell": 2, "between_sites_of": "Ti", "no_binding": "Beside the vacancy the guest led to an arrangement that is lower for the host's own atom too, and that gain would count as binding.", "barrier_eV": {"PBEsol": 3.25, "RPBE": 2.88}, "end_over_start_eV": {"r²SCAN": 0.35, "PBEsol": 0.36, "RPBE": 0.23}, "substitution_energy_eV": {"r²SCAN": 2.38, "PBEsol": 2.23, "RPBE": 2.16}, "barrier_of_the_host's_own_atom_eV": {"r²SCAN": 2.2, "PBEsol": 2.25}, "vacancy's_formation_energy_with_no_guest_eV": {"r²SCAN": 2.98, "PBEsol": 3.53, "RPBE": 2.64}, "log10_of_the_hop's_rate_per_s": {"100 °C": {"r²SCAN": -29.5, "PBEsol": -31.0, "RPBE": -26.1, "spread": 4.9}, "400 °C": {"r²SCAN": -10.3, "PBEsol": -11.2, "RPBE": -8.4, "spread": 2.8}}, "in_r²SCAN": {"with_no_vacancy": {"distance_from_the_site_Å": 0.1, "neighbours": {"N": {"count": 5, "shortest_Å": 2.02, "mean_Å": 2.14}, "Ti": {"count": 10, "shortest_Å": 2.63, "mean_Å": 3.06}}, "charge_e": 1.14, "volume_Å³": 14.3, "moment_μB": 0.0}, "at_the_start": {"neighbours": {"N": {"count": 5, "shortest_Å": 2.01, "mean_Å": 2.08}, "Ti": {"count": 11, "shortest_Å": 2.95, "mean_Å": 3.17}}, "charge_e": 1.51, "volume_Å³": 13.3, "moment_μB": 0.0}, "at_the_top": {"neighbours": {"N": {"count": 3, "shortest_Å": 1.94, "mean_Å": 1.97}, "Ti": {"count": 7, "shortest_Å": 2.77, "mean_Å": 3.02}}, "charge_e": 1.29, "volume_Å³": 15.7, "moment_μB": 0.4, "cell's_moment_μB": 0.2, "moment's_size_in_each_method_μB": {"r²SCAN": 0.4, "PBEsol": 0.0, "RPBE": 0.0}}, "moving_most_across_the_top": "the guest", "at_the_end": {"neighbours": {"N": {"count": 6, "shortest_Å": 1.95, "mean_Å": 2.15}, "Ti": {"count": 9, "shortest_Å": 2.71, "mean_Å": 3.04}}, "charge_e": 1.65, "volume_Å³": 11.8, "moment_μB": 0.0, "cell's_moment_μB": 0.4}, "jump_Å": 2.39, "neighbours_left_behind": 9, "other_atoms_that_moved_over_1_Å": [], "band": [[0.0, 0.0], [0.1, 0.1], [0.1, 0.35], [0.3, 1.15], [1.1, 3.04], [1.9, 1.56], [2.3, 0.4], [2.4, 0.28]], "moved_with_spin": false, "rise_in_the_cell's_pressure_from_start_to_top_GPa": 0.84, "estimated_change_at_a_relaxed_volume_eV": {"barrier": -0.01}}}, {"hop": 4, "cell": 2, "between_sites_of": "Ti", "barrier_eV": {"r²SCAN": 1.33, "PBEsol": 1.4, "RPBE": 1.29}, "end_over_start_eV": {"r²SCAN": -0.52, "PBEsol": -0.45, "RPBE": -0.42}, "substitution_energy_eV": {"r²SCAN": 2.44, "PBEsol": 2.16, "RPBE": 2.19}, "binding_to_the_vacancy_eV": {"r²SCAN": -0.26, "PBEsol": -0.28, "RPBE": -0.2}, "activation_over_the_host's_own_atom_eV": {"r²SCAN": 0.43, "PBEsol": 0.47, "RPBE": 0.43}, "barrier_of_the_host's_own_atom_eV": {"r²SCAN": 1.16, "PBEsol": 1.21, "RPBE": 1.05}, "vacancy's_formation_energy_with_no_guest_eV": {"r²SCAN": 2.35, "PBEsol": 2.69, "RPBE": 1.91}, "log10_of_the_hop's_rate_per_s": {"100 °C": {"r²SCAN": -5.1, "PBEsol": -6.0, "RPBE": -4.5, "spread": 1.5}, "400 °C": {"r²SCAN": 3.2, "PBEsol": 2.7, "RPBE": 3.5, "spread": 0.8}}, "in_r²SCAN": {"with_no_vacancy": {"distance_from_the_site_Å": 0.1, "neighbours": {"N": {"count": 4, "shortest_Å": 1.95, "mean_Å": 2.0}, "Ti": {"count": 8, "shortest_Å": 2.67, "mean_Å": 2.99}}, "charge_e": 1.26, "volume_Å³": 15.2, "moment_μB": 0.0}, "at_the_start": {"neighbours": {"N": {"count": 4, "mean_Å": 2.01}, "Ti": {"count": 8, "shortest_Å": 2.76, "mean_Å": 3.05}}, "charge_e": 1.35, "volume_Å³": 15.6, "moment_μB": 0.2, "cell's_moment_μB": 0.5, "atoms_near": "N -0.80 1.75 -0.02; N 1.77 0.16 -0.92; N -0.66 -1.03 -1.63; N -0.46 -0.24 2.02; Ti -1.17 1.56 1.96; Ti 1.31 -1.30 -2.19; Ti -0.85 -2.12 1.75; Ti 0.81 2.93 0.38; Ti 2.95 0.64 0.60; Ti -0.58 -2.91 -0.95; Ti -2.79 -1.27 -0.95; N 2.46 0.12 2.35; Ti 1.78 1.55 -2.50; N -2.18 -2.79 0.20"}, "at_the_top": {"neighbours": {"N": {"count": 4, "shortest_Å": 1.89, "mean_Å": 2.08}, "Ti": {"count": 9, "shortest_Å": 2.7, "mean_Å": 3.19}}, "charge_e": 1.38, "volume_Å³": 16.2, "moment_μB": 0.5, "cell's_moment_μB": 1.6, "moment's_size_in_each_method_μB": {"r²SCAN": 0.5, "PBEsol": 0.0, "RPBE": 0.0}, "atoms_near": "N -0.99 -1.40 -0.80; N -0.71 1.59 0.74; N 1.96 -0.48 -0.08; N 0.24 0.88 -2.34; Ti 1.96 1.10 -1.50; Ti 0.91 2.64 1.27; Ti -1.04 1.11 2.72; Ti 2.07 -1.93 -1.48; Ti -0.45 -3.17 -0.03; Ti -0.49 2.69 -1.78; N -0.45 -0.60 3.19; Ti 2.96 0.21 1.47; Ti -2.84 -1.73 -0.08; N 1.38 3.10 -0.72; Ti -1.24 -1.88 -2.68; N -2.52 -0.21 -2.47"}, "moving_most_across_the_top": "the guest", "at_the_end": {"neighbours": {"N": {"count": 5, "shortest_Å": 2.0, "mean_Å": 2.14}, "Ti": {"count": 8, "shortest_Å": 2.63, "mean_Å": 3.06}}, "charge_e": 1.23, "volume_Å³": 14.4, "moment_μB": 0.0, "cell's_moment_μB": 0.3}, "jump_Å": 2.48, "neighbours_left_behind": 7, "other_atoms_that_moved_over_1_Å": [], "band": [[0.0, 0.0], [0.1, 0.35], [0.4, 0.84], [1.0, 1.32], [1.4, 1.26], [1.5, 1.04], [1.7, 0.64], [1.9, 0.13], [2.3, -0.29], [2.5, -0.6]], "moved_with_spin": false, "rise_in_the_cell's_pressure_from_start_to_top_GPa": 0.07, "estimated_change_at_a_relaxed_volume_eV": {"barrier": 0.0}}}], "run_times": ["r²SCAN relaxations and elastic bands in our DFT code, for a hop into a vacancy, 8 runs (119 atoms): 20 to 72 s each on one H200.", "searches for lower electronic states, and single points in r²SCAN, PBEsol and RPBE, in our DFT code, 14 runs (119 to 120 atoms): 33 to 153 s each on one H200.", "a search for paths on the learned potential PET-MAD-S 1.6, 4 runs (119 atoms): 502 to 699 s each on 4 vCPUs (AMD EPYC).", "r²SCAN relaxations in our DFT code, of a guest on the host's site, 4 runs (120 atoms): 103 to 156 s each on 8 vCPUs (AMD EPYC, Intel Xeon).", "r²SCAN relaxation of an element's crystal in our DFT code, 2 runs (1 to 2 atoms): 9 to 12 s each on 8 vCPUs (AMD EPYC).", "PBEsol relaxation of an element's crystal in our DFT code, 2 runs (1 to 2 atoms): 7 to 8 s each on 8 vCPUs (AMD EPYC).", "RPBE relaxation of an element's crystal in our DFT code, 2 runs (1 to 2 atoms): 6 to 8 s each on 8 vCPUs (AMD EPYC)."]}